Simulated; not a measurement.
{"formula": "AgPd2(PO4)2", "space_group": "Fddd", "property": "lattice thermal conductivity", "of": {"temperature_K": 300}, "method": {"name": "the phonons' Boltzmann equation with three-phonon, four-phonon and isotope scattering but none by electrons or spins, and wave-like tunnelling between branches, on forces from r²SCAN", "program": "The DFT code, phono3py 4.13 and FourPhonon 1.3, with our own scripts for the force constants", "known_error": "In our test on six metals, against the lattice's part in published calculations that have the electrons' scattering, three came within 15% and three were about 2 to 4 times too high, and four carbides and nitrides that we checked for their high values were 4 to 9 times too high."}, "notes": ["The crystal is taken as perfectly ordered, and any mixing of its elements on one kind of site, as in a solid solution, would usually lower the conductivity, and greatly if their masses differ widely.", "The conductivity is a mean over directions, for the perfect lattice as it is at 0 K, whether or not that survives to this temperature.", "The force constants were fitted to the forces in 52 randomly displaced supercells, without the long-range forces of Born charges, which need a gap.", "The forces are those of the ferromagnetic state that was calculated, at 0 K. Heat that the spins carry is left out, and so is their scattering of phonons. That scattering would lower the lattice's part, above all where the spins are disordered.", "In r²SCAN the crystal has no gap, or one of under 0.1 eV. Heat that electrons carry, which is most of a good metal's, is left out, and so is their scattering of phonons. In our test, InAs, InSb and black phosphorus, whose calculated gaps are under 0.1 eV, came within 13% of their measured conductivities. Cu, TiC and θ-TaN came within 15% of the lattice's part in published calculations that have that scattering, but W was 4 times as high. Al was about 2 to 3.5 times as high as published even without it. TiN, HfN, TaC and NbC, which were checked for their high values, were 4 to 9 times as high as published lattice parts.", "The strongest bonds set the cubic forces' share, which says little of a loosely held atom.", "The carriers' medians are weighted by the heat that each mode carries, and that of the free path needn't be the product of the other two. These medians follow whichever modes still carry the heat, so more scattering can raise them.", "The carriers' speed along a direction is only its part that way, and the figures that name no direction are of the mean.", "Branches are counted from the lowest at each wavevector.", "The phonons' mesh has 252 wavevectors, and a listed mode's share of the heat is that of all its equivalent wavevectors together. The modes nearest Γ also stand for the longer waves that the mesh misses, so their shares, and those of the lowest frequencies, depend on the mesh.", "Tunnelling between branches is in the conductivity, and is left out of the shares of the heat and of the medians.", "An element's sites are numbered in the order in which the structure lists them.", "The heat capacity and the diffusivity too are the vibrations' alone.", "The supercells' electrons are smeared by 0.2 eV, which weakens any anomaly that comes from the Fermi surface.", "Wavevectors q are in the reciprocal axes of the conventional cell.", "The remaining notes are on the crystal's structure and ground state.", "Without a U, r²SCAN can turn an insulating oxide or halide with moments into a metal.", "r²SCAN can give a metal moments that are too large, or that the real one lacks, and can choose the wrong order."], "caution": "Some of these results are doubtful; see the notes after them.", "values": {"conductivity_W_per_m_K": 5.5, "conductivity_by_axis_W_per_m_K": {"a": 7.5, "b": 3.7, "c": 5.2}, "isotopically_pure_conductivity_W_per_m_K": 5.5, "conductivity_in_100_nm_grains_W_per_m_K": 3.4, "conductivity_by_axis_within_one_100_nm_grain_W_per_m_K": {"a": 4.9, "b": 2.4, "c": 3.0}, "frequency_below_which_heat_is_carried_in_100_nm_grains_cm-1": {"50%": 66, "90%": 191}, "percent_of_heat_by_the_lowest_three_branches_in_100_nm_grains": 58, "lattice_thermal_diffusivity_mm2_per_s": 2.3, "isochoric_heat_capacity_MJ_per_m3_K": 2.41, "heat_carriers": {"median_free_path_nm": 50, "median_speed_km_per_s": 2.7, "median_lifetime_ps": 18, "percent_of_heat_capacity_that_carries_half_the_heat": 0.63}, "heat_carriers_along_the_best_direction": {"median_speed_km_per_s": 2.2, "median_lifetime_ps": 15, "percent_of_heat_capacity_that_carries_half_the_heat": 0.62}, "heat_carriers_along_the_worst_direction": {"median_speed_km_per_s": 2.2, "median_lifetime_ps": 19, "percent_of_heat_capacity_that_carries_half_the_heat": 0.21}, "frequency_below_which_heat_is_carried_cm-1": {"50%": 50, "90%": 162}, "percent_of_heat_by_frequency_cm-1": {"0 to 25": 10, "25 to 50": 39, "50 to 75": 23, "75 to 100": 6, "100 to 125": 5, "125 to 150": 5, "150 to 175": 4, "175 to 200": 2, "200 to 225": 1, "over 225": 4}, "percent_of_heat_by_branch": {"1": 27, "2": 22, "3": 24, "4": 2, "5": 2, "6": 1, "7 to 78": 23}, "modes_that_carry_the_most_heat": [{"branch": 3, "at": "q = (1/7, 0, 0)", "equivalent_wavevectors": 2, "frequency_cm-1": 35, "speed_km_per_s": 5.0, "lifetime_ps": 81, "percent_of_heat": 6.2}, {"branch": 2, "at": "q = (0, 0, 1/3)", "equivalent_wavevectors": 2, "frequency_cm-1": 22, "speed_km_per_s": 3.0, "lifetime_ps": 150, "percent_of_heat": 3.9}, {"branch": 3, "at": "q = (1/7, 0, 1/3)", "equivalent_wavevectors": 4, "frequency_cm-1": 52, "speed_km_per_s": 4.9, "lifetime_ps": 24, "percent_of_heat": 3.2}, {"branch": 1, "at": "q = (1/7, 0, 0)", "equivalent_wavevectors": 2, "frequency_cm-1": 20, "speed_km_per_s": 2.9, "lifetime_ps": 120, "percent_of_heat": 3.1}, {"branch": 3, "at": "q = (0, 0, 1/3)", "equivalent_wavevectors": 2, "frequency_cm-1": 42, "speed_km_per_s": 5.9, "lifetime_ps": 29, "percent_of_heat": 3.1}, {"branch": 2, "at": "q = (1/7, 0, 1/3)", "equivalent_wavevectors": 4, "frequency_cm-1": 31, "speed_km_per_s": 3.2, "lifetime_ps": 47, "percent_of_heat": 2.7}, {"branch": 1, "at": "q = (0, 0, 1/3)", "equivalent_wavevectors": 2, "frequency_cm-1": 20, "speed_km_per_s": 2.8, "lifetime_ps": 100, "percent_of_heat": 2.5}, {"branch": 1, "at": "q = (1/7, 1/3, 1/3)", "equivalent_wavevectors": 8, "frequency_cm-1": 35, "speed_km_per_s": 2.6, "lifetime_ps": 30, "percent_of_heat": 2.5}], "heat_capacity_weighted_anharmonic_linewidth_percent_of_frequency": 1.6, "cubic_forces_at_classical_thermal_displacements_percent_of_harmonic": 14, "four_phonon_percent_of_heat_carrying_phonons_scattering": 12, "tunnelling_percent_of_conductivity": 8}, "structure": {"origin_choice": 2, "cell": {"a": 6.929, "b": 11.041, "c": 16.104}, "sites": [["Ag", "8a", 0.125, 0.125, 0.125], ["Pd", "16d", 0.5, 0.5, 0.5], ["P", "16g", 0.125, 0.125, 0.3321], ["O", "32h", 0.0558, 0.3714, 0.2229], ["O", "32h", 0.1238, 0.0089, 0.3869]], "relaxed_in": "r²SCAN", "starting_structure": "a guess, made by putting other elements into another crystal's structure, and relaxing or resizing it with learned potentials"}, "ground_state": {"method": "r²SCAN", "program": "dft", "energy_above_hull_meV_per_atom": 0, "magnetic_order": "ferromagnetic"}, "notes_on_the_results": {"notes": ["Its phonons live so long that scattering by electrons, which is left out, may well dominate. So the conductivity may be several times too high, and fall too fast with temperature.", "The conductivity would be 15% higher without four-phonon scattering, and 3% higher in the relaxation-time approximation.", "Our own correction for the longest sound waves, which phono3py's mesh samples poorly, gives 15% of the conductivity.", "The grains' walls are taken to scatter every phonon. The conductivity in grains includes 0.42 W/(m K) of tunnelling, which was calculated again with the walls' scattering added to the modes' widths. The values by axis within one grain include tunnelling.", "Tunnelling isn't calculated again for the mean values without four-phonon scattering and with one isotope of each element, but is held at 0.42 W/(m K).", "By the fitted force constants, the lowest optical mode at Γ is 74 cm⁻¹, moving the atoms mostly along a, with 46% of its kinetic energy on O (27% on O1 and 19% on O2), 38% on Ag and 16% on P; and the lowest mode of the waves that double the cell, at the zone-boundary point q = (0, 0, 1), is 47 cm⁻¹, with 37% of its kinetic energy on Ag, 26% on Pd, 25% on O (14% on O2 and 11% on O1) and 12% on P. A mode can be low because its atoms are heavy, so these shares needn't show which atom is held most loosely.", "A separate calculation of its harmonic spectrum, by frozen waves, found no imaginary mode at its own wavevectors.", "The remaining notes are on the crystal's structure and ground state.", "The ground state's Fermi level lies about 0.3 eV below a gap of about 0.8 eV, with 2 holes between them for every 26 atoms."]}, "run_times": {"this_property": ["Drawing of randomly displaced supercells: 3 s on 4 vCPUs (AMD EPYC).", "r²SCAN single point, 58 runs (spin-polarised): from 56 s (78 atoms, 3×3×3 k-mesh) to 8.6 min (130 atoms, 48 k-points) on 16 vCPUs (AMD EPYC), summing to 2.8 h.", "phono3py and FourPhonon, phonon Boltzmann transport with three-phonon scattering and randomly sampled four-phonon processes, after a fit of force constants to given forces (26 atoms, 252 three-phonon q-points): 4.2 min on 16 vCPUs (Intel Xeon).", "Together these used 46 vCPU-hours."]}}